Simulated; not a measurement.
{"series": "recombinative desorption, as the site changes (reaction: H* + H* → H₂(g); crystal: Ge; face: (110); cover of the other sites: H; site's atoms: Ge and Sn)", "what_changes": "the site", "about": "These values are gathered from the members' own records, and the series may have further members that aren't given here. A pair of members is compared in the methods that have both. The methods disagree on it if two put it in opposite orders, each by more than any stated margin, and it's otherwise too close to tell if one is within that margin. Signs are counted likewise. A percentage is null where the mean size is within the margin. Agreement between methods doesn't show that they're right.", "quantities": [{"quantity": "the barrier from the lowest earlier minimum on the surface to the saddle, in eV", "methods_and_checks": ["Plane-wave PAW DFT on slabs in the DFT code, with no zero-point terms. A learned potential proposed the structures, r²SCAN+rVV10 converged them, and any other method is a single point on those. This sort of step missed our check against measurements. Against 6 measured barriers to the desorption of H₂ from Si, Ge and diamond, and of HCl and HBr from Ge, with zero-point terms added and the lowest of our mechanisms for each, r²SCAN+rVV10 was off by 0.33 eV on average (15% of their mean size), and too high in 4. On the same structures the error was 0.34 eV (15%) in HSE06-D3(BJ), 0.43 eV (19%) in rev-vdW-DF2, 0.49 eV (21%) in RPBE. Of 8 differences over 0.3 eV between those cases, r²SCAN+rVV10 had the right sign in 8, and was off by 0.63 eV (39%) on average. Most of the references rest on desorption peaks with an assumed prefactor, and are uncertain by about 15%. The largest misses, on diamond, are each for one mechanism. RPBE has no dispersion term, so can put a state that dispersion binds, as it does a large adsorbed molecule, far too high. The methods' agreement is therefore also counted without it. A value “on a cluster” is a hybrid's on the slab, corrected to the named method on a cluster that is cut from it, and so isn't independent of that hybrid's."], "members": [{"member": "at two bonded surface atoms (Ge–H and Sn–H)", "note": "Its own record lists a doubt.", "r²SCAN+rVV10": 1.93, "CCSD(T) on a cluster": 2.13, "HSE06-D3(BJ)": 1.98, "rev-vdW-DF2": 1.64, "RPBE": 1.68, "ωB97M-V on a cluster": 2.18}, {"member": "at two top atoms that face each other across a trough (Ge–H and Sn–H)", "r²SCAN+rVV10": 1.37, "HSE06-D3(BJ)": 1.39, "rev-vdW-DF2": 0.93, "RPBE": 0.97, "ωB97M-V on a cluster": 1.73}], "agreement": {"margin": 0.03, "all methods but CCSD(T) on a cluster and RPBE and ωB97M-V on a cluster": {"on_each_member's_sign": {"agree": 2, "disagree": 0}, "on_each_pair's_order": {"agree": 1, "disagree": 0}}, "all methods": {"on_each_member's_sign": {"agree": 2, "disagree": 0}, "on_each_pair's_order": {"agree": 1, "disagree": 0}}, "HSE06-D3(BJ) against r²SCAN+rVV10": {"on_each_member's_sign": {"agree": 2, "disagree": 0}, "on_each_pair's_order": {"agree": 1, "disagree": 0}, "mean_difference": 0.035, "mean_absolute_difference_as_percent_of_the_mean_size": 2.1, "mean_absolute_difference_in_changes_between_members_as_percent_of_their_mean_size": 5.4}, "rev-vdW-DF2 against r²SCAN+rVV10": {"on_each_member's_sign": {"agree": 2, "disagree": 0}, "on_each_pair's_order": {"agree": 1, "disagree": 0}, "mean_difference": -0.365, "mean_absolute_difference_as_percent_of_the_mean_size": 22.1, "mean_absolute_difference_in_changes_between_members_as_percent_of_their_mean_size": 26.8}, "RPBE against r²SCAN+rVV10": {"on_each_member's_sign": {"agree": 2, "disagree": 0}, "on_each_pair's_order": {"agree": 1, "disagree": 0}, "mean_difference": -0.325, "mean_absolute_difference_as_percent_of_the_mean_size": 19.7, "mean_absolute_difference_in_changes_between_members_as_percent_of_their_mean_size": 26.8}, "ωB97M-V on a cluster against r²SCAN+rVV10": {"on_each_member's_sign": {"agree": 2, "disagree": 0}, "on_each_pair's_order": {"agree": 1, "disagree": 0}, "mean_difference": 0.305, "mean_absolute_difference_as_percent_of_the_mean_size": 18.5, "mean_absolute_difference_in_changes_between_members_as_percent_of_their_mean_size": 19.6}}}, {"quantity": "the largest rise on the whole way from the reactants to the products, any desorption included, in eV", "methods_and_checks": ["Plane-wave PAW DFT on slabs in the DFT code, with no zero-point terms. A learned potential proposed the structures, r²SCAN+rVV10 converged them, and any other method is a single point on those. This sort of step missed our check against measurements. Against 6 measured barriers to the desorption of H₂ from Si, Ge and diamond, and of HCl and HBr from Ge, with zero-point terms added and the lowest of our mechanisms for each, r²SCAN+rVV10 was off by 0.33 eV on average (15% of their mean size), and too high in 4. On the same structures the error was 0.34 eV (15%) in HSE06-D3(BJ), 0.43 eV (19%) in rev-vdW-DF2, 0.49 eV (21%) in RPBE. Of 8 differences over 0.3 eV between those cases, r²SCAN+rVV10 had the right sign in 8, and was off by 0.63 eV (39%) on average. Most of the references rest on desorption peaks with an assumed prefactor, and are uncertain by about 15%. The largest misses, on diamond, are each for one mechanism. RPBE has no dispersion term, so can put a state that dispersion binds, as it does a large adsorbed molecule, far too high. The methods' agreement is therefore also counted without it. A value “on a cluster” is a hybrid's on the slab, corrected to the named method on a cluster that is cut from it, and so isn't independent of that hybrid's."], "members": [{"member": "at two bonded surface atoms (Ge–H and Sn–H)", "note": "Its own record lists a doubt.", "r²SCAN+rVV10": 1.93, "CCSD(T) on a cluster": 2.13, "HSE06-D3(BJ)": 1.98, "rev-vdW-DF2": 1.64, "RPBE": 1.68, "ωB97M-V on a cluster": 2.18}, {"member": "at two top atoms that face each other across a trough (Ge–H and Sn–H)", "r²SCAN+rVV10": 1.37, "HSE06-D3(BJ)": 1.44, "rev-vdW-DF2": 0.93, "RPBE": 0.97, "ωB97M-V on a cluster": 1.83}], "agreement": {"margin": 0.03, "all methods but CCSD(T) on a cluster and RPBE and ωB97M-V on a cluster": {"on_each_member's_sign": {"agree": 2, "disagree": 0}, "on_each_pair's_order": {"agree": 1, "disagree": 0}}, "all methods": {"on_each_member's_sign": {"agree": 2, "disagree": 0}, "on_each_pair's_order": {"agree": 1, "disagree": 0}}, "HSE06-D3(BJ) against r²SCAN+rVV10": {"on_each_member's_sign": {"agree": 2, "disagree": 0}, "on_each_pair's_order": {"agree": 1, "disagree": 0}, "mean_difference": 0.06, "mean_absolute_difference_as_percent_of_the_mean_size": 3.6, "mean_absolute_difference_in_changes_between_members_as_percent_of_their_mean_size": 3.6}, "rev-vdW-DF2 against r²SCAN+rVV10": {"on_each_member's_sign": {"agree": 2, "disagree": 0}, "on_each_pair's_order": {"agree": 1, "disagree": 0}, "mean_difference": -0.365, "mean_absolute_difference_as_percent_of_the_mean_size": 22.1, "mean_absolute_difference_in_changes_between_members_as_percent_of_their_mean_size": 26.8}, "RPBE against r²SCAN+rVV10": {"on_each_member's_sign": {"agree": 2, "disagree": 0}, "on_each_pair's_order": {"agree": 1, "disagree": 0}, "mean_difference": -0.325, "mean_absolute_difference_as_percent_of_the_mean_size": 19.7, "mean_absolute_difference_in_changes_between_members_as_percent_of_their_mean_size": 26.8}, "ωB97M-V on a cluster against r²SCAN+rVV10": {"on_each_member's_sign": {"agree": 2, "disagree": 0}, "on_each_pair's_order": {"agree": 1, "disagree": 0}, "mean_difference": 0.355, "mean_absolute_difference_as_percent_of_the_mean_size": 21.5, "mean_absolute_difference_in_changes_between_members_as_percent_of_their_mean_size": 37.5}}}, {"quantity": "the reaction energy, in eV", "methods_and_checks": ["Plane-wave PAW DFT on slabs in the DFT code, with no zero-point terms. A learned potential proposed the structures, r²SCAN+rVV10 converged them, and any other method is a single point on those. This sort of step missed our check against measurements. Against 6 measured barriers to the desorption of H₂ from Si, Ge and diamond, and of HCl and HBr from Ge, with zero-point terms added and the lowest of our mechanisms for each, r²SCAN+rVV10 was off by 0.33 eV on average (15% of their mean size), and too high in 4. On the same structures the error was 0.34 eV (15%) in HSE06-D3(BJ), 0.43 eV (19%) in rev-vdW-DF2, 0.49 eV (21%) in RPBE. Of 8 differences over 0.3 eV between those cases, r²SCAN+rVV10 had the right sign in 8, and was off by 0.63 eV (39%) on average. Most of the references rest on desorption peaks with an assumed prefactor, and are uncertain by about 15%. The largest misses, on diamond, are each for one mechanism. RPBE has no dispersion term, so can put a state that dispersion binds, as it does a large adsorbed molecule, far too high. The methods' agreement is therefore also counted without it. A value “on a cluster” is a hybrid's on the slab, corrected to the named method on a cluster that is cut from it, and so isn't independent of that hybrid's."], "members": [{"member": "at two bonded surface atoms (Ge–H and Sn–H)", "note": "Its own record lists a doubt.", "r²SCAN+rVV10": 0.96, "CCSD(T) on a cluster": 1.02, "HSE06-D3(BJ)": 1.01, "rev-vdW-DF2": 0.52, "RPBE": 0.38, "ωB97M-V on a cluster": 1.14}, {"member": "at two top atoms that face each other across a trough (Ge–H and Sn–H)", "r²SCAN+rVV10": 1.33, "HSE06-D3(BJ)": 1.44, "rev-vdW-DF2": 0.85, "RPBE": 0.75, "ωB97M-V on a cluster": 1.83}], "agreement": {"margin": 0.03, "all methods but CCSD(T) on a cluster and RPBE and ωB97M-V on a cluster": {"on_each_member's_sign": {"agree": 2, "disagree": 0}, "on_each_pair's_order": {"agree": 1, "disagree": 0}}, "all methods": {"on_each_member's_sign": {"agree": 2, "disagree": 0}, "on_each_pair's_order": {"agree": 1, "disagree": 0}}, "HSE06-D3(BJ) against r²SCAN+rVV10": {"on_each_member's_sign": {"agree": 2, "disagree": 0}, "on_each_pair's_order": {"agree": 1, "disagree": 0}, "mean_difference": 0.08, "mean_absolute_difference_as_percent_of_the_mean_size": 7.0, "mean_absolute_difference_in_changes_between_members_as_percent_of_their_mean_size": 16.2}, "rev-vdW-DF2 against r²SCAN+rVV10": {"on_each_member's_sign": {"agree": 2, "disagree": 0}, "on_each_pair's_order": {"agree": 1, "disagree": 0}, "mean_difference": -0.46, "mean_absolute_difference_as_percent_of_the_mean_size": 40.2, "mean_absolute_difference_in_changes_between_members_as_percent_of_their_mean_size": 10.8}, "RPBE against r²SCAN+rVV10": {"on_each_member's_sign": {"agree": 2, "disagree": 0}, "on_each_pair's_order": {"agree": 1, "disagree": 0}, "mean_difference": -0.58, "mean_absolute_difference_as_percent_of_the_mean_size": 50.7, "mean_absolute_difference_in_changes_between_members_as_percent_of_their_mean_size": 0.0}, "ωB97M-V on a cluster against r²SCAN+rVV10": {"on_each_member's_sign": {"agree": 2, "disagree": 0}, "on_each_pair's_order": {"agree": 1, "disagree": 0}, "mean_difference": 0.34, "mean_absolute_difference_as_percent_of_the_mean_size": 29.7, "mean_absolute_difference_in_changes_between_members_as_percent_of_their_mean_size": 86.5}}}]}